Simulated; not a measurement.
{"formula": "Ba6Hf5S16", "space_group": "I4/mmm", "property": "pair of antisites", "of": {"defect": "Ba and Hf on each other's sites", "charge": 0}, "method": {"name": "r²SCAN+rVV10 supercell, relaxed in a fixed cell", "program": "dft", "known_error": "It wasn't checked against measurement; in our tests larger cells changed it by up to 0.52 eV, and may change it by more where the two atoms aren't neighbours or leave their sites."}, "notes": ["Only the neutral defect was calculated, though in a crystal with a gap a charged one may cost less.", "An element's sites are numbered in the order in which the structure lists them.", "The values leave out spin–orbit coupling."], "caution": "The crystal's structure or ground state is in some doubt; see the notes after the results.", "structure": {"cell": {"a": 4.968, "c": 55.343}, "sites": [["Ba", "4e", 0, 0, 0.2821], ["Ba", "4e", 0, 0, 0.3672], ["Ba", "4e", 0, 0, 0.4555], ["Hf", "2a", 0, 0, 0], ["Hf", "4e", 0, 0, 0.0903], ["Hf", "4e", 0, 0, 0.1813], ["S", "4c", 0, 0.5, 0], ["S", "4e", 0, 0, 0.045], ["S", "4e", 0, 0, 0.135], ["S", "4e", 0, 0, 0.2261], ["S", "8g", 0, 0.5, 0.0897], ["S", "8g", 0, 0.5, 0.1788]], "relaxed_in": "r²SCAN+rVV10", "starting_structure": "a calculated one from the Materials Project"}, "values": {"energy_to_exchange_two_nearby_atoms_eV": null}, "ground_state": {"method": "r²SCAN+rVV10", "program": "dft", "energy_above_hull_meV_per_atom": 17, "magnetic_order": "none"}, "notes_on_the_results": {"notes": ["Its energy isn't settled. Of the 100 atoms over 5.5 Å away, it moves 6 by more than the 0.5 Å that is allowed. The largest such move is S's 1.06 Å, so the supercell may be too small for it, or the crystal unstable. The crystal itself has a lower form, into which the defect lets it relax. With both atoms back on their own sites, the supercell of 135 atoms relaxes to 7 meV per atom under the crystal, or 0.96 eV in all. There S has moved furthest, by 0.53 Å, and to within 0.1 Å the space group is P1. In a supercell of 135 atoms that repeats every 11.1 Å, the calculation gave 4.08 eV for the exchange of Ba3–Hf1 (4.29 Å). The swap is set against the supercell relaxed without it, which lies 0.96 eV under the undistorted crystal. A lone swap's energy in this crystal may be very different, so nothing here counts as a value. A learned potential (PET-OMat) finds the crystal itself ready to distort, as DFT does, so DFT started from the undistorted crystal. Other minima weren't looked for, and one may be lower.", "The remaining notes are on the crystal's structure and ground state.", "At its size, the gap in r²SCAN+rVV10 is typically 20 to 40% too narrow, by our tests, and can be under half the real one."]}, "run_times": {"this_property": ["The learned potential PET-OMat, relaxations of a supercell with an antisite pair (135 atoms, 6 defect positions): 1.7 min on 16 vCPUs (AMD EPYC).", "r²SCAN+rVV10 relaxation in a fixed cell, 7 runs (135 atoms, 4 k-points): from 3.3 min (10 steps) to 9.2 min (22 steps) on 16 vCPUs (AMD EPYC), summing to 46 min.", "r²SCAN+rVV10 single point, 14 runs (135 atoms): from 2.2 min (4 k-points, spin-polarised) to 4.5 min (16 k-points) on 16 vCPUs (AMD EPYC), summing to 41 min.", "r²SCAN+rVV10 single point, 2 runs (27 atoms): 37 s (20 k-points) and 90 s (80 k-points) on 4 vCPUs (Intel Xeon 6975P-C).", "Together these used 24 vCPU-hours.", "Its runs, timed or not, include those on the perfect crystal."]}}